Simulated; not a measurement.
{"material": "amorphous Si₀.₇Zr₀.₃O₂ on monolayer MoS₂", "family": "amorphous insulators on monolayer channels", "design": {"channel": "MoS2", "host": "Si", "guest": "Zr", "share": 0.3, "nitrogen": 0}, "what": "one periodic stack of amorphous Si₀.₇Zr₀.₃O₂ and monolayer MoS₂, with two interfaces", "formula": "Mo12Zr12H8O84S24Si28", "method": "A stack is periodic, with one perfect trigonal prismatic sheet of 12 formula units between the two faces of a film of the insulator. The film was melted and quenched alone by the learned potential PET-MAD, with every mass set to 25 u, and four hydrogens on each face, which extra anions balance (two H₂O in an oxide). Restraints kept it within 21 Å, the anions apart, and each hydrogen on an anion near its face. That potential, with D3's dispersion, laid the sheet on the film and set the stack's height. Then r²SCAN+rVV10 relaxed its atoms for up to about eight steps at Γ, and r²SCAN at one other k-point lined up the sheet and the film's middle by the potentials at their atoms. The insulator's edges are medians over 6 cells of the glass alone, which PET-MAD quenched and r²SCAN relaxed. They are from PBE0 with 1/ε∞ of exact exchange, in one snapshot of PET-MAD's zero-point and 300 K vibrations. The sheet is cut from the 2H crystal, as r²SCAN+rVV10 relaxes that. Its edges are the free sheet's in HSE06, each moved as spin–orbit coupling moves r²SCAN's. The code is our DFT code, but for the crystal, the spin–orbit shifts and the glass's ε∞, which are VASP's.", "check_against_measurements": {"summary": "This method failed its check, against 20 barriers for holes by photoemission on MoS₂ and WS₂ of one or more layers. A change of insulator was 1.31 eV off (root mean square), where 0.5 was allowed and predicting no change gives 1.28. The values were 1.0 eV off, and the worst, one each of TiO₂ and ZnO, 2.5 eV. Three changes of channel on silica were 0.95 eV off, against 0.57. Six conduction edges by internal photoemission were from 0.4 eV too low to 1.4 eV too high. These figures are from before hydrogen was tethered to the anions in the melt. The channel's gap, which the barrier for electrons subtracts, is unchecked, as are the density, the permittivity and the bonds.", "properties": {}}, "caveats": ["The barriers rest on the dipoles of the film's faces, which the potential and the assumed amount of hydrogen set, and the standard errors leave that out. The potential feels no long-range field, and nothing keeps a film unpolarised. So a stack's barriers are for the film's middle, between faces whose own can differ by 2 eV. An insulator that is grown on a sheet may meet it quite differently, and its screening of the sheet's gap isn't included.", "A stack has a gap if r²SCAN gives it over 0.3 eV at its one k-point. The others are averaged in, and the mean is unsound if they are the majority.", "By our own rule, a cell is partly crystallised if its cations' strongest Bragg peak is over half a perfect crystal's. Glassy ones have 0.15 to 0.4 of it, and some lie between.", "The hybrid's gaps of these glasses can miss those of real films by about 2 eV either way. Silica's is 9.9 eV against a measured 8.9 (Afanas'ev and Stesmans, 2000).", "The quick quench leaves defects in some films, such as molecules of water, or silicon with under four anions."], "against_photoemission": "This very pair wasn't compared. In the check's SiO₂ on monolayer MoS₂, the insulator's conduction edge over the channel's valence edge is 1.41 eV above one group's measured value. In the check's SiO₂ on multilayer MoS₂, the insulator's conduction edge over the channel's valence edge is 0.97 eV above one group's measured value. This design may miss by another amount.", "this_stack": {"electron_barrier_ev": 2.609, "hole_barrier_ev": 3.491, "r2scan_gap_at_one_k_point_ev": 2.132}, "mean_of_all_stacks": {"electron_barrier_ev": 2.705, "hole_barrier_ev": 3.397, "percent_with_a_gap": 100.0}, "partly_crystallised": false, "strongest_bragg_peak_of_the_cations": 0.234, "closest_pair_across_without_hydrogen": {"atoms": "S–O", "angstrom": 2.97}, "hydrogens_on_no_anion": 0, "oxygens_with_two_or_more_hydrogens": 1, "silicons_with_under_four_anions": 0, "quench_ps": 13.8, "structure_from_learned_potential": {"lattice_angstrom": [[11.0, 0.0, 0.0], [-5.5, 9.526, 0.0], [0.0, 0.0, 27.937]], "sites_fractional": [["Mo", 0.1791, 0.6751, 0.0507], ["S", 0.8459, 0.3421, 0.9959], ["S", 0.846, 0.3431, 0.1074], ["Mo", 0.3452, 0.0094, 0.0513], ["S", 0.0112, 0.6746, 0.9956], ["S", 0.0134, 0.6759, 0.1059], ["Mo", 0.1791, 0.1762, 0.0519], ["S", 0.8443, 0.8419, 0.9962], ["S", 0.8462, 0.8423, 0.1075], ["Mo", 0.3457, 0.5087, 0.0518], ["S", 0.0126, 0.1755, 0.9963], ["S", 0.0127, 0.1762, 0.1075], ["Mo", 0.5121, 0.8419, 0.0517], ["S", 0.1792, 0.5074, 0.9958], ["S", 0.1789, 0.5099, 0.107], ["Mo", 0.5119, 0.3429, 0.052], ["S", 0.1787, 0.01, 0.9958], ["S", 0.1787, 0.0087, 0.1071], ["Mo", 0.679, 0.6759, 0.0521], ["S", 0.3458, 0.3426, 0.9962], ["S", 0.3457, 0.3429, 0.1075], ["Mo", 0.8469, 0.0089, 0.0519], ["S", 0.5127, 0.6754, 0.9963], ["S", 0.5121, 0.6758, 0.1075], ["Mo", 0.6796, 0.1767, 0.0518], ["S", 0.3465, 0.8432, 0.9956], ["S", 0.344, 0.8421, 0.1066], ["Mo", 0.8449, 0.5083, 0.0514], ["S", 0.5127, 0.177, 0.9961], ["S", 0.5119, 0.1758, 0.1073], ["Mo", 0.0117, 0.8424, 0.0511], ["S", 0.6777, 0.5095, 0.9965], ["S", 0.6794, 0.5093, 0.1076], ["Mo", 0.0122, 0.3419, 0.0517], ["S", 0.6801, 0.0094, 0.997], ["S", 0.6799, 0.01, 0.107], ["Si", 0.1006, 0.9906, 0.5584], ["O", 0.058, 0.529, 0.2586], ["O", 0.4488, 0.7306, 0.2861], ["O", 0.1779, 0.9434, 0.517], ["O", 0.663, 0.2056, 0.5277], ["O", 0.1853, 0.7106, 0.5019], ["O", 0.6919, 0.0831, 0.6479], ["Si", 0.3797, 0.6114, 0.327], ["Si", 0.3422, 0.8001, 0.7975], ["O", 0.1777, 0.1606, 0.5558], ["Si", 0.1211, 0.8059, 0.4808], ["Si", 0.5203, 0.4676, 0.6163], ["Si", 0.5168, 0.1089, 0.329], ["O", 0.6647, 0.6516, 0.5074], ["O", 0.2877, 0.6548, 0.3616], ["O", 0.9585, 0.9321, 0.7312], ["O", 0.4451, 0.3378, 0.6543], ["O", 0.4309, 0.0892, 0.6027], ["O", 0.339, 0.3476, 0.4084], ["Si", 0.8582, 0.1503, 0.6354], ["Zr", 0.331, 0.821, 0.3984], ["O", 0.6499, 0.4228, 0.475], ["O", 0.5195, 0.8922, 0.198], ["O", 0.7492, 0.7077, 0.411], ["Zr", 0.5904, 0.6811, 0.8096], ["O", 0.0011, 0.8228, 0.8972], ["O", 0.4098, 0.3026, 0.7476], ["O", 0.9507, 0.7144, 0.8087], ["Zr", 0.601, 0.195, 0.6549], ["O", 0.9751, 0.9174, 0.3412], ["O", 0.8554, 0.2318, 0.4213], ["O", 0.359, 0.8154, 0.7392], ["Si", 0.9835, 0.3917, 0.4363], ["O", 0.4564, 0.7562, 0.8165], ["O", 0.9156, 0.4803, 0.7713], ["O", 0.1771, 0.6879, 0.8091], ["O", 0.9494, 0.9606, 0.4339], ["O", 0.9991, 0.7166, 0.2991], ["Zr", 0.4625, 0.1146, 0.5159], ["Zr", 0.0766, 0.3721, 0.2818], ["O", 0.9381, 0.9122, 0.5461], ["O", 0.9241, 0.0599, 0.6576], ["O", 0.4254, 0.5392, 0.6102], ["Si", 0.9066, 0.7938, 0.3022], ["O", 0.1315, 0.2243, 0.4694], ["O", 0.5052, 0.6088, 0.3578], ["Zr", 0.8172, 0.8516, 0.4865], ["Si", 0.796, 0.5233, 0.6093], ["Si", 0.0291, 0.6476, 0.7799], ["O", 0.3945, 0.6825, 0.5417], ["O", 0.9515, 0.5938, 0.6299], ["O", 0.9055, 0.8595, 0.2497], ["O", 0.4223, 0.9609, 0.817], ["Si", 0.9545, 0.013, 0.3806], ["O", 0.2242, 0.8009, 0.2449], ["O", 0.5311, 0.4091, 0.5629], ["O", 0.4781, 0.1113, 0.4449], ["Zr", 0.0561, 0.49, 0.6381], ["O", 0.8849, 0.1713, 0.5789], ["O", 0.0885, 0.7255, 0.7285], ["O", 0.7469, 0.6782, 0.317], ["O", 0.738, 0.2096, 0.7977], ["O", 0.2708, 0.8449, 0.6541], ["O", 0.6845, 0.2924, 0.7164], ["O", 0.3114, 0.4228, 0.5255], ["O", 0.1482, 0.9648, 0.6114], ["O", 0.5219, 0.095, 0.2718], ["O", 0.6068, 0.5824, 0.7519], ["Si", 0.7536, 0.3449, 0.769], ["O", 0.6664, 0.1594, 0.3549], ["O", 0.1798, 0.1888, 0.6934], ["O", 0.7504, 0.9834, 0.4929], ["O", 0.9419, 0.3011, 0.6623], ["O", 0.1823, 0.849, 0.4271], ["O", 0.0411, 0.2301, 0.2331], ["O", 0.7313, 0.9153, 0.7868], ["O", 0.7828, 0.4975, 0.8939], ["O", 0.6447, 0.4676, 0.3814], ["Zr", 0.4257, 0.8842, 0.2585], ["O", 0.8007, 0.5468, 0.5519], ["O", 0.2715, 0.4588, 0.3051], ["Si", 0.2497, 0.2624, 0.5101], ["Si", 0.9017, 0.9841, 0.7779], ["Zr", 0.8119, 0.567, 0.4342], ["O", 0.9692, 0.143, 0.7543], ["Si", 0.2937, 0.9933, 0.6353], ["Si", 0.0635, 0.6774, 0.2522], ["Zr", 0.4762, 0.2812, 0.4168], ["O", 0.3723, 0.236, 0.4898], ["O", 0.7241, 0.3542, 0.6174], ["Si", 0.5324, 0.4292, 0.7792], ["Si", 0.3229, 0.5313, 0.5661], ["O", 0.17, 0.4869, 0.586], ["Zr", 0.6269, 0.0152, 0.8201], ["O", 0.9675, 0.9594, 0.8262], ["O", 0.6776, 0.017, 0.8844], ["O", 0.9693, 0.3758, 0.4933], ["O", 0.9454, 0.5059, 0.4149], ["O", 0.1999, 0.5954, 0.6854], ["Si", 0.2304, 0.7481, 0.7017], ["Si", 0.3428, 0.2357, 0.6969], ["O", 0.9624, 0.6598, 0.2069], ["Si", 0.1752, 0.2915, 0.4155], ["Si", 0.3571, 0.7736, 0.5066], ["Si", 0.8142, 0.1713, 0.3661], ["Si", 0.6531, 0.6176, 0.365], ["O", 0.4473, 0.1924, 0.3525], ["Si", 0.9167, 0.8025, 0.8478], ["O", 0.9506, 0.7261, 0.4767], ["O", 0.6839, 0.5663, 0.6321], ["Si", 0.0145, 0.0867, 0.7056], ["O", 0.4228, 0.9257, 0.5295], ["O", 0.1288, 0.4111, 0.4141], ["O", 0.8151, 0.0236, 0.3654], ["O", 0.7476, 0.7276, 0.854], ["O", 0.6502, 0.3901, 0.7962], ["Si", 0.6547, 0.5087, 0.5247], ["Zr", 0.8204, 0.1797, 0.514], ["O", 0.9281, 0.2816, 0.3295], ["O", 0.4767, 0.4748, 0.826], ["O", 0.088, 0.172, 0.3757], ["O", 0.3533, 0.0936, 0.6855], ["O", 0.4202, 0.7869, 0.4533], ["O", 0.4214, 0.9394, 0.3411], ["H", 0.037, 0.2171, 0.1991], ["H", 0.5401, 0.8224, 0.1864], ["H", 0.9351, 0.958, 0.2486], ["H", 0.9368, 0.732, 0.2054], ["H", 0.9885, 0.7362, 0.9105], ["H", 0.7482, 0.4506, 0.8635], ["H", 0.7258, 0.5404, 0.8987], ["H", 0.6898, 0.0158, 0.9185]]}, "structure_after_r2scan": {"lattice_angstrom": [[11.0, 0.0, 0.0], [-5.5, 9.526, 0.0], [0.0, 0.0, 27.937]], "sites_fractional": [["Mo", 0.2308, 0.7272, 0.0494], ["S", 0.8972, 0.3938, 0.9946], ["S", 0.897, 0.3946, 0.1066], ["Mo", 0.3967, 0.0605, 0.0497], ["S", 0.0635, 0.7262, 0.9941], ["S", 0.0656, 0.7282, 0.1051], ["Mo", 0.2304, 0.2271, 0.0502], ["S", 0.8962, 0.8942, 0.9943], ["S", 0.8978, 0.8936, 0.1062], ["Mo", 0.3967, 0.5601, 0.0503], ["S", 0.0633, 0.2271, 0.9946], ["S", 0.0638, 0.2271, 0.1064], ["Mo", 0.5628, 0.8939, 0.0502], ["S", 0.2299, 0.5591, 0.9942], ["S", 0.2305, 0.5615, 0.1061], ["Mo", 0.5633, 0.3938, 0.0503], ["S", 0.23, 0.0609, 0.9938], ["S", 0.2301, 0.0597, 0.1058], ["Mo", 0.7304, 0.7278, 0.0504], ["S", 0.3969, 0.3937, 0.9943], ["S", 0.3967, 0.3935, 0.1062], ["Mo", 0.897, 0.0603, 0.0505], ["S", 0.5634, 0.7272, 0.9944], ["S", 0.5633, 0.7273, 0.1061], ["Mo", 0.7304, 0.228, 0.0505], ["S", 0.3975, 0.8942, 0.9937], ["S", 0.3955, 0.8939, 0.1055], ["Mo", 0.8972, 0.5605, 0.0503], ["S", 0.5643, 0.228, 0.9942], ["S", 0.5627, 0.2267, 0.1061], ["Mo", 0.0636, 0.8938, 0.0496], ["S", 0.73, 0.5613, 0.9947], ["S", 0.7306, 0.5607, 0.1062], ["Mo", 0.0633, 0.3939, 0.0505], ["S", 0.7307, 0.0613, 0.995], ["S", 0.7298, 0.0604, 0.1063], ["Si", 0.0837, 0.9791, 0.5584], ["O", 0.0568, 0.5416, 0.2614], ["O", 0.4377, 0.7304, 0.2893], ["O", 0.1631, 0.9323, 0.5179], ["O", 0.6438, 0.1803, 0.5269], ["O", 0.1601, 0.6943, 0.5043], ["O", 0.6714, 0.0567, 0.6497], ["Si", 0.3698, 0.6216, 0.3332], ["Si", 0.3215, 0.7744, 0.7938], ["O", 0.1623, 0.1497, 0.5555], ["Si", 0.104, 0.7944, 0.4815], ["Si", 0.5087, 0.4446, 0.6165], ["Si", 0.5115, 0.1132, 0.3292], ["O", 0.6603, 0.6181, 0.5011], ["O", 0.2931, 0.6781, 0.369], ["O", 0.9416, 0.9073, 0.7299], ["O", 0.4293, 0.3185, 0.6552], ["O", 0.4118, 0.0744, 0.602], ["O", 0.3245, 0.3388, 0.4096], ["Si", 0.8384, 0.1272, 0.6375], ["Zr", 0.3436, 0.8509, 0.4048], ["O", 0.6256, 0.384, 0.4748], ["O", 0.5283, 0.8945, 0.2022], ["O", 0.7402, 0.7051, 0.412], ["Zr", 0.5716, 0.6538, 0.8103], ["O", 0.9897, 0.7922, 0.8931], ["O", 0.3925, 0.2777, 0.7482], ["O", 0.9297, 0.6902, 0.8036], ["Zr", 0.5817, 0.1702, 0.6547], ["O", 0.9515, 0.9176, 0.34], ["O", 0.8443, 0.2284, 0.4257], ["O", 0.3365, 0.7894, 0.7354], ["Si", 0.9718, 0.3889, 0.4417], ["O", 0.4364, 0.7305, 0.8121], ["O", 0.8954, 0.4525, 0.7697], ["O", 0.1565, 0.6628, 0.8055], ["O", 0.9323, 0.9589, 0.4336], ["O", 0.993, 0.7273, 0.2982], ["Zr", 0.4433, 0.092, 0.5157], ["Zr", 0.0674, 0.3823, 0.2861], ["O", 0.9214, 0.9021, 0.5454], ["O", 0.9071, 0.036, 0.6568], ["O", 0.4214, 0.5234, 0.6086], ["Si", 0.8884, 0.79, 0.3022], ["O", 0.1164, 0.216, 0.4697], ["O", 0.4958, 0.6124, 0.3618], ["Zr", 0.803, 0.8375, 0.4844], ["Si", 0.7842, 0.4956, 0.6075], ["Si", 0.0081, 0.6207, 0.7765], ["O", 0.3609, 0.6593, 0.5462], ["O", 0.9426, 0.5686, 0.6256], ["O", 0.8739, 0.8473, 0.2496], ["O", 0.4027, 0.935, 0.8134], ["Si", 0.9355, 0.013, 0.3803], ["O", 0.2251, 0.8125, 0.2465], ["O", 0.5142, 0.3793, 0.5634], ["O", 0.4478, 0.0751, 0.443], ["Zr", 0.0363, 0.4538, 0.6355], ["O", 0.8662, 0.1596, 0.5812], ["O", 0.0652, 0.6932, 0.7241], ["O", 0.734, 0.666, 0.3191], ["O", 0.7185, 0.1804, 0.7953], ["O", 0.2508, 0.8252, 0.6513], ["O", 0.662, 0.2692, 0.7157], ["O", 0.313, 0.4116, 0.5232], ["O", 0.1295, 0.952, 0.6116], ["O", 0.5255, 0.104, 0.2725], ["O", 0.5904, 0.5567, 0.7529], ["Si", 0.7334, 0.3179, 0.7683], ["O", 0.656, 0.174, 0.3602], ["O", 0.1628, 0.167, 0.6934], ["O", 0.7327, 0.9659, 0.4937], ["O", 0.9218, 0.2743, 0.6671], ["O", 0.1702, 0.8416, 0.4288], ["O", 0.0399, 0.2447, 0.2371], ["O", 0.7131, 0.8873, 0.7854], ["O", 0.8037, 0.4858, 0.8899], ["O", 0.624, 0.4611, 0.3855], ["Zr", 0.4265, 0.8894, 0.2601], ["O", 0.7828, 0.5124, 0.5497], ["O", 0.2553, 0.4656, 0.3147], ["Si", 0.2358, 0.248, 0.5092], ["Si", 0.8836, 0.9573, 0.777], ["Zr", 0.7872, 0.5555, 0.4388], ["O", 0.9501, 0.1167, 0.7537], ["Si", 0.2743, 0.975, 0.6342], ["Si", 0.0631, 0.6902, 0.2525], ["Zr", 0.4566, 0.2667, 0.4169], ["O", 0.3514, 0.2117, 0.4882], ["O", 0.7133, 0.3275, 0.6173], ["Si", 0.5152, 0.4033, 0.7801], ["Si", 0.3093, 0.5062, 0.5666], ["O", 0.1535, 0.4348, 0.5876], ["Zr", 0.6057, 0.9857, 0.8179], ["O", 0.9499, 0.9332, 0.825], ["O", 0.648, 0.9808, 0.8831], ["O", 0.9588, 0.3652, 0.4985], ["O", 0.9259, 0.4991, 0.4222], ["O", 0.1853, 0.5728, 0.6793], ["Si", 0.209, 0.722, 0.6974], ["Si", 0.326, 0.2137, 0.6973], ["O", 0.9667, 0.6722, 0.2059], ["Si", 0.161, 0.289, 0.4164], ["Si", 0.3309, 0.7533, 0.5099], ["Si", 0.8018, 0.1777, 0.3694], ["Si", 0.6395, 0.613, 0.3671], ["O", 0.429, 0.186, 0.3523], ["Si", 0.9, 0.7749, 0.8455], ["O", 0.9351, 0.7227, 0.4774], ["O", 0.6739, 0.5405, 0.6306], ["Si", 0.9972, 0.0626, 0.705], ["O", 0.3971, 0.9051, 0.5338], ["O", 0.1167, 0.4102, 0.4179], ["O", 0.7966, 0.027, 0.3667], ["O", 0.7316, 0.7003, 0.8529], ["O", 0.6323, 0.3632, 0.797], ["Si", 0.6348, 0.4729, 0.5239], ["Zr", 0.8076, 0.1639, 0.5146], ["O", 0.9162, 0.2907, 0.3338], ["O", 0.4578, 0.4483, 0.8265], ["O", 0.0707, 0.1717, 0.3762], ["O", 0.3351, 0.0714, 0.6851], ["O", 0.4033, 0.774, 0.4584], ["O", 0.4249, 0.9445, 0.3409], ["H", 0.0522, 0.2375, 0.2033], ["H", 0.5641, 0.836, 0.191], ["H", 0.9023, 0.9454, 0.2474], ["H", 0.9299, 0.7357, 0.2053], ["H", 0.9773, 0.7036, 0.9044], ["H", 0.7493, 0.4435, 0.8614], ["H", 0.7428, 0.507, 0.9087], ["H", 0.6846, 0.0159, 0.9147]]}, "definitions": "The barrier for holes is the channel's valence edge less the insulator's, and that for electrons is the insulator's conduction edge less the channel's. By our own rule, the glass's valence edge passes over one filled level for every 20 anions, which in oxides usually puts it 0.2 to 0.7 eV under the highest, and with nitrogen can put it further. Its conduction edge passes over up to as many empty levels that are spread over fewer than ten atoms.", "run_times": ["r²SCAN and HSE06 on the channel in our DFT code, 2 runs (3 to 12 atoms): 8 to 30 s each on 16 vCPUs (AMD EPYC, Intel Xeon).", "melt, quench and vibrations of the glass with PET-MAD, 6 runs (111 atoms): 1,100 to 2,789 s each on 4 vCPUs (AMD EPYC, Intel Xeon).", "r²SCAN relaxation of the glass in our DFT code, 6 runs (111 atoms): 137 to 367 s each on 16 vCPUs (AMD EPYC, Intel Xeon).", "levels of the glass in our DFT code, once with HSE06 and twice with dielectric-dependent PBE0, 6 runs (111 atoms): 236 to 490 s each on 16 vCPUs (AMD EPYC, Intel Xeon).", "melt and quench of the film with PET-MAD, 16 runs (132 atoms): 725 to 1,643 s each on 4 vCPUs (AMD EPYC, Intel Xeon).", "relaxation of the sheet on the film with PET-MAD and D3, 16 runs (168 atoms): 582 to 965 s each on 4 vCPUs (AMD EPYC).", "r²SCAN+rVV10 relaxation of the stack in our DFT code, 16 runs (168 atoms): 53 to 144 s each on 16 vCPUs (AMD EPYC, Intel Xeon)."]}